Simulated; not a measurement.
{"title": "Selective deposition: a molecule's loss from a full layer of hexyne [3-hexyne] on amorphous MoO₃ with 4.1 OH per nm² (a model of molybdenum's native oxide), by heat", "notation": "A star marks what is bound to the surface. Where an atom or a bond is called the face's, it may be the layer's.", "scope": "Only a few sorts of loss were searched, and “the by-product” is whatever leaves the layer. The molecule's going back as it came isn't among them. A step that takes a proton of the face's was tried only for a molecule with one nearby. No other isomer of what leaves was searched.", "series": [{"series": "Selective deposition: a molecule's loss from a layer of hexyne [3-hexyne] on each surface, by heat", "what_changes": "the surface"}, {"series": "Selective deposition: a molecule's loss from a layer of each inhibitor on amorphous MoO₃ with 4.1 OH per nm² (a model of molybdenum's native oxide), by heat", "what_changes": "the inhibitor"}], "method": {"slab": "The slab is a free film of fixed area, which a learned potential quenched from the melt, gave three split water molecules on top, and annealed. r²SCAN+rVV10 then relaxed it, and found no lower form in three anneals of 2 ps from 600 K. Its lower part is held, and its back is bare. It carries a layer of C₆H₁₁ from hexyne, held by C–O bonds, in place of some of the face's H (hexyne + H* → C₆H₁₁*), with 4 in the cell, or 2.7 per nm². Learned potentials proposed that packing, and it's full by our own criterion. For each sort of loss up to three molecules were tried, from the half that the potential finds better held (or the nearest pairs, for a disulfide), and the easiest is given. A weaker one may go sooner, and the last ones later. For this record DFT relaxed all but the 43 held atoms of the slab's 169 (Mo₂₄C₂₄H₄₆O₇₅), in a periodic cell of 13.00 by 13.00 Å at 120° (1.46 nm²) that is 32.5 Å high.", "dft": "Plane-wave PAW DFT, with a cutoff of 540 eV (around which the plane waves fade out), the Γ point alone, Gaussian smearing of 0.01 eV and a dipole correction. Each gas is one molecule in a box, at the same cutoff. Structures were converged on r²SCAN+rVV10's own forces, to 0.03 eV/Å unless a doubt says otherwise, by our optimiser, in which a learned potential only chooses the next point. Each energy is then a single point with a search for lower electronic states, magnetic ones included. The values in HSE06-D3(BJ), optB88-vdW and rev-vdW-DF2 are such single points on r²SCAN+rVV10's structures, and not those methods' own minima or saddles. ωB97M-V was run only where r²SCAN+rVV10 gives the slab a gap of over 1.2 eV in all the states concerned.", "search_for_reactions": "The sorts of reaction were chosen by rule, from the molecule's groups and the face's sites. Each was searched with the potential PET-MAD (PET-MAD-S 1.6, learned from r²SCAN without spin), with D3(BJ) added, from many conformers at a few sites of each kind, by climbing from half-made bonds and by driving them. DFT followed the likeliest paths of the likeliest sorts, going by their tops and by how firmly their products are held. A product is its own path's, and a lower one may lie at another site. A saddle has a negative curvature in DFT, and was followed down on both sides. No barrier was searched for between the layer and a path's own start. A lower path, or another reaction altogether, may exist.", "warnings": "The optimiser's points go through the program's interface for dynamics, which can warn of a trajectory's energy whenever the search jumps to an unrelated structure. A real change of electronic state at a given structure shows against its single point, and is then listed as a doubt.", "states": "All of these are r²SCAN+rVV10's, unless a key names another method. An atom's number is its place in the cell, and a bonded neighbour is any atom within about 1.3 times the sum of the covalent radii, which at a saddle can be a mere contact. Energies count from the surface before the step, with any arriving gas far away. An imaginary wavenumber is from DFT's curvature along a direction that the optimiser's model gave, so its size is a lower limit. A slab's gap and edges are those of the whole thin slab at its k-points, surface states and underside included, so they aren't the material's own. Where a molecule has no bound empty level, its LUMO is a state of its box. The dipole is the whole cell's, and is positive where its positive end is on top. Lists of vibrations hold the other atoms still, and so can give a smaller imaginary one. Positions are those of the molecule and the atoms that hold it, with the vacuum along +z."}, "known_errors": ["This method's transition states missed our check against measurements: r²SCAN+rVV10 put 18 of 19, mostly of small molecules on silicon and metals, lower against the gas than experiments do, and was off by 0.38 eV on average (76% of their mean size, or 3.7 decades in a rate at 250 °C), and rev-vdW-DF2 by 0.30 eV (59%). A second check judged r²SCAN+rVV10's mean errors by pass marks that we fixed beforehand. Its measurements are mostly of small molecules, and its desorptions mostly of weakly bound ones, near 200 K. The 55 free-energy barriers to desorption from metals were 22% off, mostly too high, which passes, but is no better than guessing one value for all (rev-vdW-DF2 was 30% off, mostly too low, and misses). Without Au and Ag r²SCAN+rVV10's error is 32%, which would miss. The 31 on bare oxides and graphite were 18% off, which passes (rev-vdW-DF2 was 29% off, and misses). The 20 prefactors of desorption were 1.5 decades off, mostly too high, which only just passes, but is no better than guessing one value for all. The 16 free-energy barriers to a first reaction on metals were 26% off, mostly too low, which misses (rev-vdW-DF2 was 26% off, mostly too low, and misses). The 14 free-energy barriers to a layer's decomposition on metals were 51% off, mostly too high, which misses, and is no better than guessing one value for all (rev-vdW-DF2 was 50% off, and misses). The worst was four times too high, in a perfect layer that left its fragments no free site, and 3 more layers gave no value. The 10 chances that a precursor reacts at a collision were 4.2 decades off, too high in 8, which misses, and is no better than guessing one value for all (rev-vdW-DF2 was 4.0 decades off, too high in 8, and misses). About half of those references are our estimates from the dose that saturates a face, whereas the calculation is for its best site. The 12 chances that H₂ or CH₄ reacts at a collision with a metal were 1.6 decades off, too high in 12, which passes (rev-vdW-DF2 was 1.0 decades off, too high in 10, and passes). The 43 full layers' densities were 27% off, which misses. On metals the outcome was right for 42 of 43 molecules that react on heating, and 18 of 27 that leave whole, which misses. Another 5 of its slowest cases hadn't ended. No rate was checked for a precursor of Mo, Ru or Hf, on a native oxide, or for any precursor on a layer.", "Outside the rates, energies are electronic ones, extrapolated to no smearing, with no zero-point, thermal or entropy terms and no spin–orbit coupling. They hold for this slab and coverage, and the slab's size wasn't varied for this case.", "The layer is one small, perfect patch, and its neighbours' rearranging adds noise to every energy. A molecule beside a gap, a step or an earlier loss may go much sooner. One that has made further bonds to the face or to its neighbours, which this layer leaves out, may go much later.", "These are calculated steps on ideal slabs, and no forecast of whether or where a film grows, even where the methods agree. A rule that we built on such steps called 22 of 50 published cases of selective deposition rightly (44%), where always saying “no selectivity” gets 25."], "doubts": ["This is one patch of 1.5 nm² of one glass, whose sites differ from each other and from other patches'. It has a hollow about 5 Å deep. All of its Mo is Mo(VI), where a real native oxide has lower oxides and the metal beneath it, which can take or give electrons.", "The C₆H₁₂O that leaves is the enol. The ketone wasn't searched, and may leave sooner.", "Some of these results are doubtful; see the notes after them."], "reactions": [{"sort": "leaving with a proton of the face's", "equation": "C₆H₁₁O* + H* → C₆H₁₂O", "reacting_bonds": {"where_the_path's_search_began": "with the proton of an OH bonded to two Mo, for the second molecule that was tried", "bonds_to_form": ["H100–O14"], "bonds_to_break": ["O79–H100"], "bonds_free_to_break_or_stay": ["O14–Mo17"]}, "outcome": "One saddle was found on the path.", "reference": "Its energies count from another form of the surface, 0.05 eV below the prepared one in r²SCAN+rVV10.", "values": [{"quantity": "energy of the highest saddle, from the surface before it", "eV": {"r²SCAN+rVV10": 1.31, "HSE06-D3(BJ)": 1.33, "optB88-vdW": 1.27, "rev-vdW-DF2": 1.2}, "agreement": "The slab's 4 methods with dispersion agree on the sign, and span 0.13 eV, or 10% of r²SCAN+rVV10's value."}, {"quantity": "reaction energy with all the products on the surface, from the surface before it", "eV": {"r²SCAN+rVV10": 0.85, "HSE06-D3(BJ)": 0.87, "optB88-vdW": 0.81, "rev-vdW-DF2": 0.8}, "agreement": "The slab's 4 methods with dispersion agree on the sign, and span 0.07 eV, or 8% of r²SCAN+rVV10's value."}, {"quantity": "reaction energy with the by-product in the gas, from the surface before it", "eV": {"r²SCAN+rVV10": 2.72, "HSE06-D3(BJ)": 2.52, "optB88-vdW": 2.89, "rev-vdW-DF2": 2.47}, "agreement": "The slab's 4 methods with dispersion agree on the sign, and span 0.42 eV, or 15% of r²SCAN+rVV10's value."}, {"quantity": "desorption energy of the by-product, which includes the surface's relaxation afterwards, with no barrier searched for", "eV": {"r²SCAN+rVV10": 1.86, "HSE06-D3(BJ)": 1.65, "optB88-vdW": 2.08, "rev-vdW-DF2": 1.67}, "agreement": "The slab's 4 methods with dispersion agree on the sign, and span 0.43 eV, or 23% of r²SCAN+rVV10's value."}], "notes": ["The search met a form of the surface 0.05 eV below the one that it began from, and energies count from the lower. A state that doesn't share that form may be too high by about as much.", "HSE06-D3(BJ)'s values are less sure, since the program warned of the surface before the step, the saddle, the path's end and the surface after the step (dispersion reference change)."], "states": [{"state": "the path's start", "is": "a minimum", "energy_eV": 0.0, "lengths_Å": {"H100–O14": 3.51, "O79–H100": 0.98, "O14–Mo17": 1.82}}, {"state": "the saddle", "is": "a saddle", "energy_eV": 1.31, "lengths_Å": {"H100–O14": 1.18, "O79–H100": 1.28, "O14–Mo17": 2.04}, "angles_deg": {"O79–H100–O14": 134, "Mo17–O14–H100": 80}, "imaginary_wavenumber_per_cm": 1306, "bonded_neighbours_Å": {"O14": "H100 1.18, C105 1.39, Mo17 2.04", "Mo17": "O26 1.71, O101 1.76, O20 1.97, O79 2.04, O14 2.04, O99 2.17", "O79": "Mo57 1.98, Mo17 2.04", "H100": "O14 1.18"}, "bader_charges_e": {"O14": -1.17, "Mo17": 2.78, "O79": -1.12, "H100": 0.64}, "gap_eV": {"r²SCAN+rVV10": 0.97, "HSE06-D3(BJ)": 1.57}, "dipole_e_Å": 1.52}, {"state": "the path's end", "is": "a minimum", "energy_eV": 0.85, "lengths_Å": {"H100–O14": 0.97, "O79–H100": 2.1, "O14–Mo17": 2.17}, "bonded_neighbours_Å": {"O14": "H100 0.97, C105 1.43, Mo17 2.17", "Mo17": "O26 1.71, O101 1.78, O79 1.89, O20 1.95, O14 2.17, O99 2.20", "O79": "Mo17 1.89, Mo57 1.97", "H100": "O14 0.97"}, "bader_charges_e": {"O14": -1.17, "Mo17": 2.81, "O79": -1.03, "H100": 0.64}, "gap_eV": {"r²SCAN+rVV10": 0.98, "HSE06-D3(BJ)": 1.51}, "dipole_e_Å": 1.55}, {"state": "the surface after the step", "is": "a minimum", "bonded_neighbours_Å": {"Mo17": "O26 1.71, O101 1.78, O79 1.85, O20 1.87, O99 2.19", "O79": "Mo17 1.85, Mo57 2.01"}, "bader_charges_e": {"Mo17": 2.75, "O79": -1.0}, "gap_eV": {"r²SCAN+rVV10": 0.92, "HSE06-D3(BJ)": 1.39}, "band_edges_from_the_vacuum_eV": {"r²SCAN+rVV10": {"highest_filled": -5.42, "lowest_empty": -4.5}, "HSE06-D3(BJ)": {"highest_filled": -5.84, "lowest_empty": -4.45}}, "dipole_e_Å": 1.39}, {"state": "the leaving gas", "is": "a molecule of C₆H₁₂O", "lengths_Å": {"H100–O14": 0.96}, "bonded_neighbours_Å": {"O14": "H100 0.96, C105 1.37", "H100": "O14 0.96"}, "bader_charges_e": {"O14": -1.15, "H100": 0.57}, "homo_lumo_gap_eV": {"r²SCAN+rVV10": 5.05, "HSE06-D3(BJ)": 5.33}}], "vibrations_at_its_top": {"method": "r²SCAN+rVV10, harmonic, with imaginary wavenumbers written as negative", "moving_atoms": "C6H12O2", "zero_point_energy_less_the_reactants_eV": -0.12, "wavenumbers_per_cm": [3126, 3110, 3105, 3103, 3092, 3083, 3077, 3046, 3040, 3021, 3012, 1838, 1664, 1497, 1493, 1486, 1483, 1477, 1457, 1393, 1388, 1370, 1339, 1313, 1288, 1284, 1189, 1135, 1107, 1083, 1078, 1056, 1040, 985, 934, 879, 831, 811, 774, 667, 616, 561, 534, 520, 437, 367, 333, 316, 260, 238, 212, 192, 148, 118, 103, 99, 81, 70, 61, -1301]}, "positions_Å": {"the saddle": "O14 -1.25 8.71 17.05; Mo17 -2.83 8.32 15.83; O20 -4.33 8.99 14.74; O26 -1.86 7.94 14.47; Mo57 -4.29 11.07 16.49; O79 -2.51 10.31 16.08; O99 -4.07 9.13 17.42; H100 -1.57 9.81 16.78; O101 -3.26 6.73 16.43; H102 -0.46 6.32 16.45; C103 0.85 9.26 19.30; C104 0.97 9.23 17.77; C105 0.05 8.22 17.17; C106 0.33 6.96 16.84; C107 1.66 6.31 17.02; C108 1.60 5.14 18.01; H109 -0.17 9.50 19.61; H110 1.52 10.01 19.73; H111 1.11 8.29 19.72; H112 2.00 9.00 17.48; H113 0.75 10.21 17.35; H114 1.99 5.90 16.06; H115 2.42 7.03 17.34; H116 1.32 5.48 19.01; H117 2.58 4.65 18.08; H118 0.88 4.40 17.67", "the surface after the step": "Mo17 -2.97 8.45 15.67; O20 -4.41 8.89 14.56; O26 -1.73 8.06 14.56; Mo57 -4.24 11.12 16.56; O79 -2.52 10.20 16.05; O99 -4.09 9.17 17.40; O101 -3.30 6.88 16.42"}}], "rates": {"about": "Rates are by transition-state theory, from each named method's energies on r²SCAN+rVV10's structures, with a value for each temperature. The spread is the range of the methods' logarithms. rev-vdW-DF2 and optB88-vdW are close kin, so their agreement shows little. Gases are ideal, with their translation, rigid rotation, symmetry number and spin. Calculated vibrations are r²SCAN+rVV10's harmonic ones, of the whole molecule and of the surface's light atoms that it engages. A small imaginary one counts as real, and any under 50 cm⁻¹ is raised to that. Every site is taken to cover 0.2 nm², to match the calculated one, to ignore its neighbours and to trap each molecule that strikes it while it's empty. Desorption follows from that by detailed balance. “At once” marks a constant over kT/h, about 10¹³ s⁻¹, where this theory fails and no spread is given. A reaction's rate is how fast an unreacted site is converted for good, if that were its only reaction. A layer's group that leaves as a molecule counts as lost only once it's in the gas. Tunnelling, other conformers and a weakly bound molecule's free gliding are left out, so the spread isn't the whole error. These are single steps on an ideal face, and not rates of growth.", "celsius": [150, 250, 350, 450], "reactions": [{"equation": "C₆H₁₁O* + H* → C₆H₁₂O", "vibrations": "calculated", "over_its_transition_state": {"log10_prefactor_per_second_at_250_C": 12.9, "arrhenius_activation_energy_eV_at_250_C": {"r²SCAN+rVV10": 1.2, "rev-vdW-DF2": 1.1, "optB88-vdW": 1.17, "HSE06-D3(BJ)": 1.23}, "log10_rate_constant_per_second": {"r²SCAN+rVV10": [-1.4, 1.3, 3.2, 4.5], "rev-vdW-DF2": [-0.2, 2.3, 4.0, 5.2], "optB88-vdW": [-1.0, 1.7, 3.5, 4.8], "HSE06-D3(BJ)": [-1.8, 1.0, 2.9, 4.3], "spread": [1.6, 1.3, 1.1, 0.9]}}, "log10_reverse_rate_constant_per_second": {"r²SCAN+rVV10": [8.9, 9.6, 10.1, 10.5], "rev-vdW-DF2": [9.4, 10.0, 10.5, 10.8], "optB88-vdW": [8.8, 9.6, 10.1, 10.5], "HSE06-D3(BJ)": [8.7, 9.5, 10.0, 10.4], "spread": [0.7, 0.5, 0.5, 0.4]}, "desorption_of_its_by_product": {"log10_prefactor_per_second_at_250_C": 18.9, "arrhenius_activation_energy_eV_at_250_C": {"r²SCAN+rVV10": 1.75, "rev-vdW-DF2": 1.56, "optB88-vdW": 1.96, "HSE06-D3(BJ)": 1.54}, "log10_rate_constant_per_second": {"r²SCAN+rVV10": [-2.0, 2.0, 4.7, 6.6], "rev-vdW-DF2": [0.3, 3.8, 6.2, 7.9], "optB88-vdW": [-4.5, -0.1, 3.0, 5.1], "HSE06-D3(BJ)": [0.5, 4.0, 6.4, 8.1], "spread": [5.0, 4.1, 3.4, 3.0]}}, "log10_rate_per_site_per_second": {"r²SCAN+rVV10": [-12.3, -6.3, -2.3, 0.6], "rev-vdW-DF2": [-9.4, -3.9, -0.3, 2.3], "optB88-vdW": [-14.3, -8.0, -3.7, -0.6], "HSE06-D3(BJ)": [-10.0, -4.4, -0.7, 2.0], "spread": [4.9, 4.1, 3.4, 2.9]}}]}, "notes_on_the_results": {"doubts": ["The step C₆H₁₁O* + H* → C₆H₁₂O uses up a cell's 2 remaining acidic H, so by itself it can take at most 2 of its 4 molecules, and only thins the layer.", "The layer is crowded, in that its weakest molecule gains 0.3 eV less than a lone one in r²SCAN+rVV10. Any one molecule's loss can relieve that, so a fast loss may only thin the layer.", "D3's coefficients for Mo switch near these structures, by a step of about 0.17 eV for each such atom, so HSE06-D3(BJ)'s values are less sure."]}, "run_times": ["r²SCAN+rVV10 relaxation, with the learned potential PET-MAD choosing the steps, 4 runs (150 to 169 atoms): 78 to 411 s each on 16 vCPUs (AMD EPYC, Intel Xeon).", "r²SCAN+rVV10 single point, with a search for lower electronic states, 9 runs (150 to 169 atoms): 205 to 844 s each on 16 vCPUs (AMD EPYC, Intel Xeon).", "search for the step's paths with the learned potential PET-MAD and D3(BJ) (169 atoms): 3,264 s on 32 vCPUs (Intel Xeon).", "r²SCAN+rVV10 search for saddles and their ends in the DFT code, with the learned potential PET-MAD choosing the steps (169 atoms): 3,570 s on 16 vCPUs (Intel Xeon).", "r²SCAN+rVV10 relaxation of a molecule in the DFT code, with the learned potential PET-MAD choosing the steps (19 atoms): 95 s on 8 vCPUs (Intel Xeon).", "r²SCAN+rVV10 single point of a molecule in the DFT code, with a search for lower electronic states (19 atoms): 96 s on 8 vCPUs (Intel Xeon).", "rev-vdW-DF2 single point of a molecule in the DFT code, with a search for lower electronic states (19 atoms): 31 s on 8 vCPUs (AMD EPYC).", "optB88-vdW single point of a molecule in the DFT code, with a search for lower electronic states (19 atoms): 104 s on 8 vCPUs (Intel Xeon).", "HSE06-D3(BJ) single point of a molecule in the DFT code, with a search for lower electronic states (19 atoms): 92 s on 16 vCPUs (Intel Xeon).", "rev-vdW-DF2 single point, with a search for lower electronic states (169 atoms): 65 s on 16 vCPUs (AMD EPYC).", "optB88-vdW single point, with a search for lower electronic states (169 atoms): 191 s on 16 vCPUs (AMD EPYC).", "HSE06-D3(BJ) single point, with a search for lower electronic states (169 atoms): 1,870 s on 16 vCPUs (Intel Xeon).", "rev-vdW-DF2 single points on 3 structures in the DFT code, with a search for lower electronic states (169 atoms): 534 s on 16 vCPUs (AMD EPYC).", "optB88-vdW single points on 3 structures in the DFT code, with a search for lower electronic states (169 atoms): 298 s on 16 vCPUs (Intel Xeon).", "HSE06-D3(BJ) single points on 3 structures in the DFT code, with a search for lower electronic states (169 atoms): 3,904 s on 16 vCPUs (Intel Xeon).", "r²SCAN+rVV10 force constants by finite differences in the DFT code, 7 runs (150 to 169 atoms): 165 to 3,700 s each on 16 vCPUs (AMD EPYC, Intel Xeon).", "r²SCAN+rVV10 force constants by finite differences in the DFT code (19 atoms): 713 s on 8 vCPUs (AMD EPYC)."]}